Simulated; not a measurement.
{"material": "rutile TiO₂ with 1 Si for Ti in 8 formula units, as a (110) film at +2% biaxial strain", "wanted": "its permittivity, soft modes and gap, as a capacitor's dielectric", "series": ["rutile TiO₂ with 1 M for Ti in 8 formula units, as a (110) film at +2% biaxial strain: M changes", "rutile TiO₂ with 1 Si for Ti in 8 formula units, as a (110) film under biaxial strain: the strain changes", "rutile TiO₂ with 1 Si for Ti in 8 formula units, as a (hkl) film at +2% biaxial strain: the film's plane changes"], "method": "Plane-wave PAW DFT in VASP 6.6.1 (a patched build, r10), at 0 K and without spin, in a neutral periodic cell, Ti₇SiO₁₆. It has a cutoff of 600 eV, mostly the GW potentials, a correction for Pulay stress, and 16 k-points, moved a quarter of a step off Γ. The learned potential PET-MAD searched for distortions from 33 shaken starts, and PBEsol relaxed its lowest 3 minima and went on from the lowest. Each functional relaxed the atoms and the lattice itself, and went on downhill wherever a vibration at Γ was unstable, alone or with a strain, whose stiffness was taken from the learned potential. So only distortions with this cell's period were tried. The film is a bulk cell with no surfaces, which can stretch and shear out of its plane. Its strain is counted from the stress-free cell's lattice in the same functional, with the shear that its dopants' order gives it, and is positive in tension. Force constants are by central differences: along all 69 directions in PBEsol, and along the soft and polar ones (13 in r²SCAN+rVV10 and 22 in the LDA) in the others, with PBEsol's between the rest. Optical permittivities and Born charges are by perturbation theory, which VASP doesn't have for meta-GGAs. So each permittivity that is labelled r²SCAN+rVV10 has that functional's structure and forces, but PBEsol's optical part and Born charges on that structure. For fields of 1 MV/cm, the atoms are relaxed at fixed strain under the field's forces on their zero-field Born charges, with the symmetry that the field leaves. Gaps are on a finer mesh through Γ. A hybrid's is for the r²SCAN+rVV10 structure, as PBEsol's gap there plus the hybrid's change from it on a coarse mesh. The dielectric-dependent hybrid is PBE0 with its share of exact exchange set to 1 over PBEsol's mean optical permittivity there.", "definitions": "Permittivities are relative and at fixed strain, for one domain with classical ions at 0 K, and have no part from moving walls, hopping defects or carriers. a, b and c are the conventional axes of the ideal rutile structure, as this cell deforms them. Where it shears them, values along a, b and c are along the three perpendicular directions that lie nearest to them. A mean is a third of the trace. A numerical range is for every force constant being 0.1 eV/Å² stiffer or softer, and a permittivity is given as over a value where a direction that carries a dipole is too flat to resolve. The permittivity between two fields is the change in electric displacement over the change in field, each applied to the relaxed cell. An axis's soft mode is the lowest transverse vibration that gives at least a tenth of the ions' permittivity along it, or else the one that gives most. Where several give about a tenth, a slight change in the forces can change which that is. Even with no strain, a film's plane can split equal vibrations, and so their share. A negative frequency is an imaginary one. A polar distortion is one that allows a polarisation which the ions on their ideal sites wouldn't, and may be only a dopant's off-centring. Shifts are from the nearest ideal sites, less the anions' mean shift. Their polarisation has no part from the electrons, and includes that of the atoms that move around a dopant or vacancy, which isn't ferroelectricity. Space groups hold within 0.012 Å, and coordinations are Hoppe's effective ones. A cell's framework is the bonds of the cations on Ti's sites, up to 1.3 times each one's mean length. The cell counts as its phase while it keeps most of the ideal framework's bonds, gains few others, and keeps roughly its shape, so it may be tilted, distorted, or rebuilt around a dopant.", "known_errors": ["Against measurements, where the first method is judged by marks that were set beforehand. In these checks alone, a cell with any polar distortion counts as having a 1/ε of 0, since none of the measured crystals is ferroelectric.", "1/ε of rutile, anatase, SnO₂ and GeO₂ at room temperature, in r²SCAN+rVV10, PBEsol and the LDA: 7 values are off by a mean 27%, 31% and 21%, or with signs −23%, −31% and −19% (mark 20%). That misses.", "1/ε of rutile, titanates and BaZrO₃ under 50 K, in r²SCAN+rVV10, PBEsol and the LDA: 6 values are off by a mean 32%, 49% and 31%, or with signs −27%, −49% and −2.7% (mark 20%). That misses.", "1/ε between undoped oxides or their axes, in r²SCAN+rVV10, PBEsol and the LDA: 20 changes are off by 23%, 24% and 26% of their mean size (mark 50%); the sign is right in 20, 20 and 20 of 20 (mark 80%). That passes. Scored again afterwards, with each polar cell's own permittivity: 20 changes are off by 24%, 26% and 26% of their mean size; the sign is right in 20, 19 and 20 of 20.", "1/ε with doping or alloying, in rutile, perovskites and MgO, where Al in rutile has only a sign, in r²SCAN+rVV10, PBEsol and the LDA: 7 changes are off by 132%, 122% and 136% of their mean size (mark 50%); the sign is right in 8, 5 and 7 of 10 (mark 80%). That misses. Scored again afterwards, with each polar cell's own permittivity: 7 changes are off by 62%, 72% and 63% of their mean size; the sign is right in 8, 6 and 7 of 10.", "Anatase's soft mode under strain, with no measurement on strained rutile, in r²SCAN+rVV10, PBEsol and the LDA: 3 changes are off by 113%, 121% and 62% of their mean size (mark 50%); the sign is right in 3, 3 and 3 of 3 (mark 100%). That misses.", "SrTiO₃'s permittivity between ±1 MV/cm at room temperature, from a fit that is probably extrapolated, and which of two directions in rutile a field lowers more, in r²SCAN+rVV10, PBEsol and the LDA: 1 value is off by 39%, 54% and 17%, or with signs 39%, 54% and 17% (mark 30%); the sign is right in 1, 1 and 1 of 1 (mark 100%). That misses.", "Undoped oxides' soft modes at room temperature, in r²SCAN+rVV10, PBEsol and the LDA: 11 values are off by a mean 17%, 27% and 15%, or with signs −14%, −27% and −9% (mark 15%). That misses.", "Lattice constants from rutile to RuO₂, IrO₂ and SnO₂, in r²SCAN+rVV10, PBEsol and the LDA: 6 changes are off by 10%, 17% and 16% of their mean size (mark 20%); the sign is right in 6, 6 and 6 of 6 (mark 100%). That passes.", "Undoped oxides' lattice constants at room temperature, in r²SCAN+rVV10, PBEsol and the LDA: 12 values are off by a mean 0.2%, 0.3% and 1.2%, or with signs −0.2%, −0.3% and −1.2% (mark 0.5%). That passes.", "Undoped oxides' optical permittivity, which for the first method is PBEsol's on its structure, in r²SCAN+rVV10, PBEsol and the LDA: 7 values are off by a mean 15%, 16% and 15%, or with signs 15%, 16% and 15% (mark 10%). That misses.", "Undoped oxides' gaps, mostly optical ones, in HSE06, the dielectric-dependent hybrid, r²SCAN+rVV10, PBEsol and the LDA: 18 values are off by a mean 8%, 6%, 29%, 42% and 40%, or with signs −2.6%, 3.0%, −29%, −42% and −40% (mark 10%); 11 changes are off by 38%, 20%, 38%, 48% and 43% of their mean size (mark 50%); the sign is right in 10, 11, 10, 9 and 10 of 11 (mark 80%). That passes.", "Undoped rutile TiO₂ is much too soft here. Its permittivity in r²SCAN+rVV10 is about 270 along a and 440 along c, against a measured 90 and 167 at room temperature, and 115 and 251 at 4 K (Samara and Peercy). So it probably turns polar too readily with strain or dopants. In PBEsol even the stress-free crystal distorts, by its vibration at (½, ½, ¼), which the real one doesn't.", "A ferroelectric cell's permittivity is that of one frozen domain. So a dopant or strain that makes it more polar can lower it here, and yet raise it at room temperature, by bringing the Curie point nearer. No such permittivity has a check against measurements.", "A finer k-mesh moved a soft mode's force constant by up to 0.1 eV/Å² in rutile, anatase and SrTiO₃, which is about 3% of a permittivity of 100, and 30% of one of 1,000. Equivalent axes can differ by as much. Four cases were repeated whole on finer meshes, which moved their gaps by under 1%.", "In the first 63 repeats in Quantum ESPRESSO, with other potentials, PBEsol's 1/ε differed by a median 3%. Soft crystals differed more: KTaO₃'s permittivity was about 330 here and 2,500 there, and BaO's 109 and 75.", "A doped cell is one arrangement, and not an average over them. So the arrangement, and the cell's shape, can decide the sign of a change, and of a trend with the share.", "The learned potential slightly favours polar forms. Of the first 135 cells that were searched again from another seed, two ended lower, by 1 and 4 meV per formula unit. "], "doubts": ["Some of these results are doubtful; see the notes after them."], "static_permittivity_normal_to_the_film": {"r²SCAN+rVV10": 100, "PBEsol": 86.0, "LDA": 199}, "static_permittivity_along_a_b_c": {"r²SCAN+rVV10": [110, 110, 329], "PBEsol": [110, 95.3, 426], "LDA": [213, 143, 302]}, "mean_static_permittivity": {"r²SCAN+rVV10": 183, "PBEsol": 210, "LDA": 219}, "principal_static_permittivities": {"r²SCAN+rVV10": [99.7, 121, 330], "PBEsol": [84.4, 121, 426], "LDA": [137, 218, 303]}, "optical_permittivity_along_a_b_c": {"PBEsol on the r²SCAN+rVV10 structure": [6.73, 6.73, 8.1], "PBEsol": [6.6, 6.59, 8.0], "LDA": [6.83, 6.82, 8.06]}, "normal to the film": {"static_permittivity's_numerical_range": {"r²SCAN+rVV10": [95.4, 117], "PBEsol": [82.8, 90.3], "LDA": [168, 264]}, "permittivity_between_fields_of_±1_MV_per_cm": {"r²SCAN+rVV10": 199, "PBEsol": 218, "LDA": 183}, "polarisation_gained_in_each_field_uC_per_cm2": {"r²SCAN+rVV10": [17.51, 17.51], "PBEsol": [20.13, 18.3], "LDA": [16.71, 15.45]}, "energy_stored_in_each_field_J_per_cm3": {"r²SCAN+rVV10": [5.71, 5.71], "PBEsol": [5.61, 5.05], "LDA": [3.5, 3.52]}}, "soft_mode_along_a_b_c_per_cm": {"r²SCAN+rVV10": [130, 130, 27], "PBEsol": [107, 151, 34], "LDA": [45, 45, 35]}, "its_share_of_the_ions'_permittivity": {"r²SCAN+rVV10": [0.27, 0.27, 0.29], "PBEsol": [0.38, 0.11, 0.27], "LDA": [0.41, 0.14, 0.16]}, "the_cell's_lowest_and_highest_optical_vibration_per_cm": {"PBEsol": [34, 796]}, "gap_eV": {"r²SCAN+rVV10": 2.2, "PBEsol": 1.87, "LDA": 1.8, "HSE06": 3.42, "dielectric-dependent hybrid": 3.12}, "dielectric-dependent_hybrid's_share_of_exact_exchange": 0.139, "space_group": {"r²SCAN+rVV10": "C2, with a polar distortion", "PBEsol": "P1, with a polar distortion", "LDA": "P1, with a polar distortion"}, "a_b_c_A": {"r²SCAN+rVV10": [4.559, 4.559, 2.98], "PBEsol": [4.569, 4.567, 2.972], "LDA": [4.527, 4.526, 2.952]}, "angles_deg": {"r²SCAN+rVV10": [89.9, 89.9, 91.6], "PBEsol": [89.9, 89.9, 91.5], "LDA": [89.9, 89.9, 91.7]}, "volume_per_formula_unit_A3": {"r²SCAN+rVV10": 30.96, "PBEsol": 30.99, "LDA": 30.23}, "mean_polar_shift_of_Ti_along_a_b_c_A": {"r²SCAN+rVV10": [-0.018, 0.018, 0.0], "PBEsol": [-0.024, 0.02, -0.019], "LDA": [-0.015, 0.011, -0.035]}, "polarisation_of_the_ions'_shifts_by_formal_charges_uC_per_cm2": {"r²SCAN+rVV10": 1.4, "PBEsol": 3.5, "LDA": 6.7}, "saddles_that_it_left": {"PBEsol": ["C2, with a vibration of 23i per cm, for a gain of 0.06 meV per formula unit"]}, "as_a_film": {"normal_along_a_b_c": [0.71, 0.71, 0.0], "mean_stress_in_the_plane_GPa": {"r²SCAN+rVV10": 8.5, "PBEsol": 7.9, "LDA": 9.8}, "energy_over_the_stress-free_cell_meV_per_formula_unit": {"r²SCAN+rVV10": 37.9, "PBEsol": 35.5, "LDA": 41.9}}, "what_explains_them_in_r²SCAN+rVV10": {"by_element": {"Ti": {"mean_bond_A": 1.96, "shortest_bond_A": 1.852, "coordination": 5.8, "largest_shift_A": 0.12, "mean_PBEsol_born_charge_along_a_b_c_e": [5.86, 5.86, 7.23]}, "Si": {"mean_bond_A": 1.775, "shortest_bond_A": 1.726, "coordination": 5.1, "largest_shift_A": 0.23, "mean_PBEsol_born_charge_along_a_b_c_e": [4.54, 4.54, 5.37]}, "O": {"largest_shift_A": 0.18, "mean_PBEsol_born_charge_along_a_b_c_e": [-2.85, -2.85, -3.5]}}, "framework's_bonds": {"ideal": 48, "lost": 0, "new": 0}, "valence_edge": {"over_the_mean_potential_at_the_oxygen_cores_eV": 122.84, "elements'_shares": {"O": 0.98}}, "conduction_edge": {"over_the_mean_potential_at_the_oxygen_cores_eV": 125.04, "elements'_shares": {"Ti": 0.93, "O": 0.06}}}, "changes": {"from": "rutile TiO₂ with 1 Si for Ti in 8 formula units, as a (110) film at 0% biaxial strain", "1000 over the static permittivity normal to the film": {"r²SCAN+rVV10": -2.8, "PBEsol": -1.4, "LDA": -7.9, "methods_agree_on_the_sign": "yes"}, "1000 over the mean static permittivity": {"r²SCAN+rVV10": -4.9, "PBEsol": -4.4, "LDA": -6.0, "methods_agree_on_the_sign": "yes"}, "the permittivity between fields of ±1 MV/cm normal to the film": {"r²SCAN+rVV10": 118.7, "PBEsol": 141.3, "LDA": 101.7, "methods_agree_on_the_sign": "yes"}, "the gap, in eV": {"r²SCAN+rVV10": -0.02, "PBEsol": 0.01, "LDA": -0.01, "HSE06": -0.01, "dielectric-dependent hybrid": -0.02, "methods_agree_on_the_sign": "too close to tell"}}, "r²SCAN+rVV10_structure": {"cell_A": [[4.497, 4.497, 0.011], [4.621, -4.621, 0.0], [-4.563, 0.058, -5.965]], "fractional_positions": {"Ti": "0.3561 0.8687 0.7436; 0.8939 0.3751 0.7564; 0.2568 0.2599 0.4977; 0.6250 0.1060 0.2500; 0.9932 0.0123 0.0023; 0.7377 0.7354 0.4970; 0.5123 0.4884 0.0030", "Si": "0.1250 0.6597 0.2500", "O": "0.3773 0.1828 0.7569; 0.3741 0.5706 0.7507; 0.0519 0.7404 0.4728; 0.4220 0.7395 0.4716; 0.1250 0.3147 0.2500; 0.1250 0.9237 0.2500; 0.1981 0.5175 0.0272; 0.8759 0.0699 0.7493; 0.8727 0.6759 0.7431; 0.5607 0.2515 0.5069; 0.9479 0.2501 0.5045; 0.6250 0.4274 0.2500; 0.3021 0.9955 0.9955; 0.6893 0.9945 0.9931; 0.6250 0.8226 0.2500; 0.8280 0.5179 0.0284"}}, "notes_on_the_results": {"doubts": ["In the LDA a vibration that carries a dipole is so soft that the static permittivity normal to the film is uncertain by more than 20%.", "The functionals differ more than twofold on the polarisation of its ions' shifts, so their static permittivities are for different states.", "The dopants have one of several orientations to the film, the same at every strain. In the stress-free cell, PBEsol's permittivity is 77.4 normal to this plane, and 77.4 to 101 over the planes that are equivalent without dopants or distortions.", "In r²SCAN+rVV10, PBEsol and the LDA a field of 1 MV/cm seems to switch the cell to another polarisation or form, which may even lie slightly lower, so the permittivity between the fields includes that jump, and may not be reversible.", "In r²SCAN+rVV10, PBEsol and the LDA the cell is polar, so its permittivity may be a frozen ferroelectric's, and far from that at room temperature."]}, "run_times": ["a search with the learned potential PET-MAD, 2 runs (24 atoms): 70 to 136 s each on 16 vCPUs (AMD EPYC, Intel Xeon).", "PBEsol relaxation in VASP, 8 runs (24 atoms): 188 to 534 s each on 16 vCPUs (AMD EPYC, Intel Xeon).", "PBEsol forces on displaced atoms in VASP, 23 runs (24 atoms): 578 to 1,245 s each on 16 vCPUs (AMD EPYC, Intel Xeon).", "r²SCAN+rVV10 relaxation in VASP, 3 runs (24 atoms): 950 to 1,342 s each on 16 vCPUs (AMD EPYC).", "PBEsol permittivity and Born charges by perturbation theory in VASP, 3 runs (24 atoms): 871 to 1,327 s each on 16 vCPUs (AMD EPYC).", "r²SCAN+rVV10 forces on displaced atoms in VASP, 11 runs (24 atoms): 412 to 922 s each on 16 vCPUs (AMD EPYC).", "r²SCAN+rVV10 relaxation under constant forces in VASP, 4 runs (24 atoms): 902 to 1,670 s each on 16 vCPUs (AMD EPYC).", "r²SCAN+rVV10 levels on a fine mesh in VASP (24 atoms): 313 s on 16 vCPUs (Intel Xeon).", "PBEsol relaxation under constant forces in VASP, 2 runs (24 atoms): 1,149 to 1,189 s each on 16 vCPUs (AMD EPYC).", "PBEsol levels on a fine mesh in VASP, 3 runs (24 atoms): 142 to 281 s each on 16 vCPUs (AMD EPYC, Intel Xeon).", "LDA relaxation in VASP, 2 runs (24 atoms): 269 to 576 s each on 16 vCPUs (AMD EPYC, Intel Xeon).", "LDA forces on displaced atoms in VASP, 8 runs (24 atoms): 186 to 893 s each on 16 vCPUs (AMD EPYC, Intel Xeon).", "LDA permittivity and Born charges by perturbation theory in VASP (24 atoms): 944 s on 16 vCPUs (Intel Xeon).", "LDA relaxation under constant forces in VASP, 2 runs (24 atoms): 623 to 697 s each on 16 vCPUs (AMD EPYC).", "LDA levels on a fine mesh in VASP (24 atoms): 290 s on 16 vCPUs (AMD EPYC).", "HSE06 single point in VASP, 2 runs (24 atoms): 583 to 743 s each on 32 vCPUs (AMD EPYC).", "dielectric-dependent hybrid single point in VASP (24 atoms): 461 s on 32 vCPUs (Intel Xeon)."]}